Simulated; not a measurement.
{"formula": "Ba4SiI4", "space_group": "C2/m", "property": "electric field gradients and quadrupole couplings", "method": {"name": "r²SCAN+rVV10", "program": "dft", "known_error": "In our tests on 74 crystals, 83 quadrupole couplings of various elements lay typically 10% from the measured ones, and within 25% four times in five, though small ones can be far off."}, "notes": ["The gradients are for atoms at rest. Vzz is the tensor's principal value of largest size. A coupling is the size of eQVzz/h, for the isotope's tabulated quadrupole moment Q (Stone, IAEA, INDC(NDS)-0833, 2021). A site's number counts its element's sites in the structure's order.", "Spin–orbit coupling is left out, which can move the gradients at and beside I. In our tests it moved some heavy elements' by next to nothing, and Bi's in Bi₂Se₃ by over half."], "caution": "The crystal's structure or ground state is in some doubt; see the notes after the results.", "values": {"sites": {"Ba1": {"Vzz_1e21_V_per_m2": -8.99, "asymmetry": 0.03, "isotope": "137Ba", "quadrupole_coupling_size_MHz": 51.3, "highest_NQR_line_MHz": 25.7}, "Ba2": {"Vzz_1e21_V_per_m2": 7.81, "asymmetry": 0.76, "isotope": "137Ba", "quadrupole_coupling_size_MHz": 44.6, "highest_NQR_line_MHz": 24.3}, "Si": {"Vzz_1e21_V_per_m2": 0.69, "asymmetry": 0.43}, "I1": {"Vzz_1e21_V_per_m2": -6.29, "asymmetry": 0.22, "Vzz_axis": "at 89° to its shortest bond (to Ba)", "isotope": "127I", "quadrupole_coupling_size_MHz": 105, "highest_NQR_line_MHz": 31.1}, "I2": {"Vzz_1e21_V_per_m2": 3.67, "asymmetry": 0.33, "Vzz_axis": "towards a neighbouring Ba", "isotope": "127I", "quadrupole_coupling_size_MHz": 61.1, "highest_NQR_line_MHz": 17.9}}}, "structure": {"cell": {"a": 16.61, "b": 4.934, "c": 11.663, "beta": 118.39}, "sites": [["Ba", "4i", 0.1801, 0, 0.2778], ["Ba", "4i", 0.4177, 0, 0.1007], ["Si", "2a", 0, 0, 0], ["I", "4i", 0.2021, 0, 0.8029], ["I", "4i", 0.3916, 0, 0.5779]], "relaxed_in": "r²SCAN+rVV10", "starting_structure": "a calculated one from the Alexandria database"}, "ground_state": {"method": "r²SCAN+rVV10", "program": "dft", "energy_above_hull_meV_per_atom": 18, "magnetic_order": "none"}, "notes_on_the_results": {"notes": ["By Löwdin's projections, I1's p orbital along the axis of Vzz holds 1.82 electrons, and the two across it 1.76 each on average; I2's p orbital along the axis of Vzz holds 1.76 electrons, and the two across it 1.80 each on average. These counts move charge from anions to cations, so they compare only between sites with like neighbours, and to about 0.03 electron. In our tests an imbalance of under 0.2 electron followed the gradient poorly.", "The remaining notes are on the crystal's structure and ground state.", "In r²SCAN+rVV10, a gap as narrow as this crystal's is often half the real one, or less."]}, "run_times": {"this_property": ["r²SCAN+rVV10 single point with electric field gradients (9 atoms, 108 k-points): 8 s on 16 vCPUs (AMD EPYC).", "r²SCAN+rVV10 single point (9 atoms, 108 k-points): 19 s on 16 vCPUs (Intel Xeon).", "Together these used 7.2 vCPU-minutes."]}}